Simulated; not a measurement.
{"formula": "Ti4Ni3Zn2", "space_group": "C2/m", "property": "a calculation that gave no result", "of": {"calculation": "magnetocrystalline anisotropy", "settings": {"functional": "r2SCAN", "self-consistent": false}}, "method": {"name": "magnetocrystalline anisotropy, for the crystal as relaxed in r²SCAN", "program": "dft"}, "notes": ["The remaining notes are on the crystal's structure and ground state.", "r²SCAN can give a metal moments that are too large, or that the real one lacks, and can choose the wrong order."], "structure": {"cell": {"a": 8.639, "b": 3.996, "c": 7.76, "beta": 113.16}, "sites": [["Ti", "4i", 0.0349, 0, 0.3445], ["Ti", "4i", 0.3393, 0, 0.1165], ["Ni", "2a", 0, 0, 0], ["Ni", "4i", 0.3459, 0, 0.456], ["Zn", "4i", 0.3082, 0, 0.7584]], "relaxed_in": "r²SCAN", "starting_structure": "a calculated one from the Alexandria database"}, "ground_state": {"method": "r²SCAN", "program": "dft", "energy_above_hull_meV_per_atom": 87, "magnetic_order": "ferromagnetic"}, "notes_on_the_results": {"notes": ["The anisotropy is not settled, since the spins' response to spin–orbit coupling could not be solved."]}, "run_times": {"this_calculation": ["r²SCAN single point with force-theorem magnetic anisotropy, stopped by an error (9 atoms, 375 k-points, spin-polarised): 88 s on 16 vCPUs (Intel Xeon)."]}}